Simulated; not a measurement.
{"formula": "Au2TlP", "space_group": "I-42d", "property": "band gap", "method": {"name": "HSE06, without phonons or spin–orbit coupling, but for the values that name the coupling", "program": "dft", "known_error": "In our tests on 56 compounds of Tl, Pb or Bi, HSE06 without spin–orbit coupling missed the measured gap by 0.5 eV on average, and was usually too wide."}, "notes": ["HSE06's band edges were sought on its k-mesh, at points where the ground state's bands lie at or near their edges, and where its own levels pointed to a narrower gap. So a place that symmetry doesn't fix is usually taken from those bands, and is only rough.", "The change that spin–orbit coupling makes to the gap is from HSE06 made self-consistent with it.", "In our tests on 16 gaps under 4 eV, HSE06 with the coupling was 0.2 eV narrower than measured on average, and it can be 1 eV narrower in an ionic crystal.", "Coordinates of k are in the reciprocal axes of the conventional cell.", "The remaining notes are on the crystal's structure and ground state.", "The ground state's two gaps alone don't show whether spin–orbit coupling has inverted the bands."], "structure": {"cell": {"a": 5.285, "c": 14.491}, "sites": [["Au", "8d", 0.3745, 0.25, 0.125], ["Tl", "4a", 0, 0, 0], ["P", "4b", 0, 0, 0.5]], "relaxed_in": "r²SCAN+rVV10", "starting_structure": "a calculated one from the Alexandria database"}, "values": {"band_gap_eV": 0.56, "gap_type": "indirect", "valence_top_at": "near k = (0.42, 0, 0.75)", "conduction_bottom_at": "near k = (0.36, 0.36, 0.6)", "least_direct_gap_eV": 1.04, "least_direct_gap_at": "near k = (0.34, 0.34, 0.51)", "band_gap_with_spin_orbit_eV": 0.34, "least_direct_gap_with_spin_orbit_eV": 0.75}, "ground_state": {"method": "r²SCAN+rVV10", "program": "dft", "energy_above_hull_meV_per_atom": 110, "band_gap_eV": 0.4, "band_gap_with_spin_orbit_eV": 0.17, "magnetic_order": "none"}, "run_times": {"this_property": ["HSE06 single point with band energies (8 atoms, 75 k-points, bands at 7 k-points): 47 s on 16 vCPUs (Intel Xeon).", "HSE06+SOC single point with band energies, 4 runs (8 atoms, 75 k-points): from 3.3 min (bands at 5 k-points) to 3.5 min (bands at 10 k-points) on 32 vCPUs (Intel Xeon), summing to 14 min.", "Together these used 7.5 vCPU-hours."]}}